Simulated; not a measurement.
{"formula": "TiV6Sn6", "space_group": "P6/mmm", "property": "relaxed structure and formation energy", "method": {"name": "r²SCAN", "program": "dft", "known_error": "On magnetic metals in our tests, it missed measured formation enthalpies by 0.08 eV per atom and volumes by 2% on average. Its competing phases and elements may have used any of our builds. Put on one zero, their energies agreed within 0.13 meV per atom in nine of ten, but about one magnetic run in fifty ended in another state."}, "notes": ["A learned potential took the relaxation's first steps, and DFT finished it. No distortion of lower symmetry was looked for, except any that an order of spins or orbitals brings, so the crystal may be unstable against one.", "The hull is built from a list of measured and predicted phases of these elements, in the same method. Most of those were relaxed by a learned potential and then loosely by DFT, which in a few left the potential's cell as it was.", "In our tests the cohesive energies of 22 transition metals missed by 0.4 eV per atom on average, and a compound carries its elements' errors in proportion.", "The states at the Fermi level are averaged over about 0.1 eV.", "A label such as Sn1 counts that element's sites, in the structure's order.", "The formation energy is relative to ω-Ti (lower in r²SCAN than its usual form), bcc V and grey Sn.", "Our list of phases has no other structure of this formula, so none was compared.", "r²SCAN puts grey tin, the reference for Sn, about 0.1 eV per atom too far below white tin, the metal (against the real difference in Mehl et al., arXiv:2010.07168). So a metal's formation energy can be about 0.1 eV too high for each Sn atom, as our fit to measured intermetallics also finds, with a wide scatter. That changes its energy above the hull only where elemental Sn is a competing phase."], "caution": "Some of these results are doubtful; see the notes after them.", "values": {"formation_energy_eV_per_atom": -0.165, "energy_above_hull_meV_per_atom": 12, "cohesive_energy_eV_per_atom": 4.19, "band_gap_eV": 0.0, "states_at_fermi_level_per_eV_per_atom": 0.39, "unenhanced_sommerfeld_coefficient_mJ_per_K2_per_mol_of_atoms": 0.92, "density_g_per_cm3": 7.49, "volume_Å3_per_atom": 18.17, "magnetic_order": "ferrimagnetic", "kind_of_order_is_decided_in_this_method": true, "net_moment_μB_per_formula_unit": 0.49, "formation_energy_with_spin_orbit_eV_per_atom": -0.164, "band_gap_with_spin_orbit_eV": 0.0, "states_at_fermi_level_with_spin_orbit_per_eV_per_atom": 0.41, "dimensions_of_bonding": 3, "is_polar": false, "nearest_neighbours_Å": {"V–V": 2.72, "V–Sn": 2.77, "Ti–Sn": 2.85}, "neighbours": {"Ti": "8 Sn (2 at 2.85 and 6 at 3.14 Å)", "V": "4 V at 2.72 Å and 6 Sn (4 at 2.77 and 2 at 2.81 Å)", "Sn1": "6 V at 2.77 Å, 3 Ti at 3.14 Å and 3 Sn at 3.14 Å", "Sn2": "6 V at 2.81 Å and 9 Sn (3 at 3.14 and 6 at 3.60 Å)", "Sn3": "6 V at 2.77 Å, 1 Ti at 2.85 Å and 7 Sn (1 at 3.54 and 6 at 3.60 Å)"}, "shortest_distances_of_other_pairs_Å": {"Ti–V": 3.55}, "lowest_mixture_of_other_formulas": [{"formula": "V2Sn", "space_group": "I4/mmm", "share_of_atoms": 0.462, "formation_energy_eV_per_atom": -0.17, "structure_is_from": "OQMD"}, {"formula": "TiV2Sn", "space_group": "Fm-3m", "share_of_atoms": 0.308, "formation_energy_eV_per_atom": -0.32, "structure_is_from": "our own calculations"}, {"formula": "Sn", "share_of_atoms": 0.231}], "energy_above_that_mixture_meV_per_atom": 12}, "structure": {"cell": {"a": 5.433, "c": 9.239}, "sites": [["Ti", "1a", 0, 0, 0], ["V", "6i", 0.5, 0, 0.2476], ["Sn", "2c", "1/3", "2/3", 0], ["Sn", "2d", "1/3", "2/3", 0.5], ["Sn", "2e", 0, 0, 0.3087]], "relaxed_in": "r²SCAN", "before_relaxation": {"source": "a guess, made by putting other elements into another crystal's structure, and relaxing or resizing it with learned potentials", "space_group": "P6/mmm", "cell": {"a": 5.415, "c": 9.269}, "sites": [["Ti", "1a", 0, 0, 0], ["V", "6i", 0.5, 0, 0.2476], ["Sn", "2c", "1/3", "2/3", 0], ["Sn", "2d", "1/3", "2/3", 0.5], ["Sn", "2e", 0, 0, 0.2996]]}}, "notes_on_the_results": {"notes": ["The values with spin–orbit coupling rest on a further run, with no atom moved and the spins started along c. All the others leave it out. The coupling's change in the states at the Fermi level is only rough, above all near a band's edge, since its tetrahedra aren't corrected for the bands' curvature.", "The relaxed crystal is itself among the listed phases, one built by analogy with a form of ScMn₆Sn₆.", "Only some starts reach its moments, and DFT often gives such a metal moments that the real one lacks, so this one's may not be real.", "A distortion to a lower symmetry strains the crystal by up to 0.4%, which is averaged out in the structure that is given."]}, "run_times": {"relaxation_and_ground_state": ["The learned potential PET-OMat, first guess at the structure, which DFT may not use (13 atoms): 9 s on 4 vCPUs (AMD EPYC).", "r²SCAN single point, 9 runs (13 atoms): from 12 s (75 k-points, spin-polarised) to 35 s (320 k-points, spin-polarised, light settings) on 4 vCPUs (AMD EPYC), summing to 3.3 min.", "r²SCAN single point, 2 runs (26 atoms, spin-polarised): 39 s (300 k-points) and 94 s (192 k-points, light settings) on 16 vCPUs (AMD EPYC).", "r²SCAN relaxation (13 atoms, 196 k-points, 5 steps): 11 s on 16 vCPUs (AMD EPYC).", "r²SCAN single point, 3 runs (26 atoms, spin-polarised): from 1.8 min (160 k-points, light settings) to 2.9 min (300 k-points) on 16 vCPUs (AMD EPYC), summing to 6.8 min.", "r²SCAN single point (13 atoms, 75 k-points, spin-polarised): 2.9 min on 4 vCPUs (Intel Xeon).", "r²SCAN single point, 4 runs: from 73 s (26 atoms, 192 k-points) to 4.1 min (26 atoms, 256 k-points, spin-polarised, light settings) on 4 vCPUs (Intel Xeon), summing to 9.2 min.", "r²SCAN relaxation, 2 runs (6 steps): 31 s (13 atoms, 196 k-points) and 9.6 min (26 atoms, 80 k-points, spin-polarised) on 4 vCPUs (Intel Xeon).", "r²SCAN relaxation (26 atoms, 80 k-points, spin-polarised, 6 steps): 13 min on 16 vCPUs (Intel Xeon).", "r²SCAN relaxation (26 atoms, 80 k-points, spin-polarised, 6 steps): 59 min on 4 vCPUs (Intel Xeon).", "r²SCAN single point with band energies (13 atoms, 384 k-points, bands at 154 k-points, spin-polarised): 2.8 min on 4 vCPUs (Intel Xeon).", "r²SCAN single point with density of states (13 atoms, 108 k-points, 864-point k-mesh for the density of states, spin-polarised): 71 s on 4 vCPUs (Intel Xeon).", "r²SCAN+SOC single point with density of states (13 atoms, 108 k-points, 864-point k-mesh for the density of states): 8.8 min on 16 vCPUs (Intel Xeon).", "Together these used 14 vCPU-hours."]}}